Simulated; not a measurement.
{"formula": "C17H20O", "space_group": "Cc", "property": "orbital make-up of the electronic states", "method": {"name": "r²SCAN+rVV10, with Löwdin's projections of the states", "program": "our DFT code", "known_error": "In our tests on 61 crystals, our DFT code and VASP agreed within 0.05 eV on a centre and 1 point on a share nine times in ten, but another choice of orbitals often changes a share by 10 to 60% of itself, and typically moves a centre by 0.1 eV, or by 0.3 for an early metal's d and 0.7 for a metal's p."}, "notes": ["Our DFT code projects the states on free atoms' orbitals, made orthogonal by Löwdin's method, and our own script averages over energy, so counts and shares are approximate.", "A shell's centre is the mean energy of the middle 80% of its filled states, over all its element's atoms, and its marks are the means around their 10% and 90% points. Its count includes its share of the bonds, so a formally empty shell has one too.", "What a shell has below the lowest energy that is counted, as in the 2s bands of N, O and F, is left out, so its count can be short.", "Energies are from the valence-band top, and states are counted down to −12 eV. A shell may have gaps between its marks, so its centre is a mean and needn't be a level. Weight in a distant band can pull a mark far out, and the centre too.", "The shares of the highest filled and the lowest empty state are means over any states that are degenerate with them. Those within 0.3 eV can differ, since a flatter band nearby can outweigh that state.", "The rest of the states lies in shells that aren't named, such as most elements' outer s, or in no orbital, as between the atoms.", "The remaining notes are on the crystal's structure and ground state.", "In a crystal of molecules, the gap in r²SCAN+rVV10 was typically 35 to 45% narrower than by G₀W₀ in our tests."], "structure": {"cell": {"a": 16.682, "b": 10.108, "c": 7.537, "beta": 92.32}, "sites": [["C", "4a", 0, 0.02, 0], ["C", "4a", 0.0147, 0.2752, 0.862], ["C", "4a", 0.0242, 0.3932, 0.7431], ["C", "4a", 0.0686, 0.2165, 0.1767], ["C", "4a", 0.0733, 0.0959, 0.0616], ["C", "4a", 0.0845, 0.2298, 0.9783], ["C", "4a", 0.1332, 0.2412, 0.3179], ["C", "4a", 0.1657, 0.2724, 0.925], ["C", "4a", 0.1939, 0.3983, 0.9715], ["C", "4a", 0.2135, 0.1917, 0.8224], ["C", "4a", 0.2671, 0.4435, 0.915], ["C", "4a", 0.2869, 0.2369, 0.7648], ["C", "4a", 0.3137, 0.3631, 0.8104], ["C", "4a", 0.3667, 0.2413, 0.2805], ["C", "4a", 0.3729, 0.1006, 0.21], ["C", "4a", 0.4434, 0.2857, 0.3705], ["C", "4a", 0.4516, 0.0828, 0.1172], ["H", "4a", 0.0119, 0.0305, 0.3751], ["H", "4a", 0.0086, 0.2472, 0.2097], ["H", "4a", 0.0363, 0.4819, 0.8241], ["H", "4a", 0.0779, 0.3799, 0.6659], ["H", "4a", 0.1178, 0.195, 0.4434], ["H", "4a", 0.1271, 0.0359, 0.0807], ["H", "4a", 0.1423, 0.3468, 0.3432], ["H", "4a", 0.1579, 0.4609, 0.0542], ["H", "4a", 0.1906, 0.2006, 0.2794], ["H", "4a", 0.1928, 0.0927, 0.7879], ["H", "4a", 0.2887, 0.4596, 0.4543], ["H", "4a", 0.3233, 0.1734, 0.6845], ["H", "4a", 0.3194, 0.249, 0.3765], ["H", "4a", 0.3218, 0.0796, 0.1187], ["H", "4a", 0.3496, 0.3101, 0.173], ["H", "4a", 0.3704, 0.3988, 0.7642], ["H", "4a", 0.3703, 0.0303, 0.3201], ["H", "4a", 0.4556, -0.0166, 0.0611], ["H", "4a", 0.4529, 0.1528, 0.0058], ["H", "4a", 0.4824, 0.4457, 0.0964], ["O", "4a", 0.4316, 0.3963, 0.4725]], "relaxed_in": "r²SCAN+rVV10", "starting_structure": "a measured one from the Crystallography Open Database"}, "values": {"filled_shells": {"C 2p": {"electrons_per_atom": 2.9, "centre_eV": -5.16, "lower_mark_eV": -9.5, "upper_mark_eV": -1.7}, "H 1s": {"electrons_per_atom": 0.7, "centre_eV": -5.7, "lower_mark_eV": -10.0, "upper_mark_eV": -2.9}, "O 2p": {"electrons_per_atom": 4.3, "centre_eV": -4.88, "lower_mark_eV": -9.1, "upper_mark_eV": -1.3}}, "shares_within_0.3_eV_of_the_valence_band_top_percent": {"C 2p": 69, "O 2p": 17, "H 1s": 10, "the rest": 3}, "shares_within_0.3_eV_of_the_conduction_band_bottom_percent": {"C 2p": 88, "H 1s": 3, "the rest": 9}, "shares_of_the_highest_filled_state_percent": {"C 2p": 69, "O 2p": 18, "H 1s": 10, "the rest": 3}, "shares_of_the_lowest_empty_state_percent": {"C 2p": 88, "H 1s": 2, "the rest": 9}}, "ground_state": {"method": "r²SCAN+rVV10", "program": "our DFT code", "energy_above_hull_meV_per_atom": 155, "magnetic_order": "none"}, "run_times": {"this_property": ["Our DFT code, r²SCAN+rVV10 single point with density of states (76 atoms, 36 k-points, 392-point k-mesh for the density of states): 6.1 min on 16 vCPUs (Intel Xeon)."]}}